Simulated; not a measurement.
{"formula": "LuY3O6", "space_group": "C2", "property": "large polarons", "method": {"name": "r²SCAN, by Fröhlich's model and Feynman's solution of it, from the band masses, the Born charges and the vibrations at Γ", "program": "dft", "known_error": "In our tests on six simple semiconductors and halides, the electrons' coupling lay within 20% of the value that follows from measurements in five (listed by Devreese, arXiv:cond-mat/0004497) and was half of it in CuCl (whose measured phonon we took from memory), and holes, edges of d or f bands and compounds of Pb, Bi or Po weren't tested."}, "notes": ["r²SCAN puts lutetium's filled 4f level too high, which may make the holes too heavy. In our tests on 66 wide-gap oxides of Lu, their conductivity mass in r²SCAN was typically 1.5 times that on HSE06's bands, and in 20 it was over twice that.", "Masses are in electron masses, at the polar phonons' energy from each band edge, and α is the Fröhlich coupling. The model leaves out short-range forces, which can trap a carrier whatever its α.", "Here k is in the reciprocal vectors of the cell that is given.", "The remaining notes are on the crystal's structure and ground state.", "The gap in r²SCAN is typically 20 to 30% too narrow, by our tests."], "values": {"electron_frohlich_coupling": 1.87, "electron_polaron_binding_meV": 139, "electron_polaron_mass_m_e": 0.79, "hole_frohlich_coupling": null, "hole_polaron_binding_meV": null, "hole_polaron_mass_m_e": null, "mean_longitudinal_polar_phonon_meV": 72}, "structure": {"cell": {"a": 14.913, "b": 10.548, "c": 10.543, "beta": 134.99}, "sites": [["Lu", "2a", 0, 0, 0], ["Lu", "2a", 0, 0.498, 0], ["Lu", "4c", 0.249, 0.2819, 0.2166], ["Y", "2b", 0, 0.0636, 0.5], ["Y", "2b", 0, 0.5656, 0.5], ["Y", "4c", 0.0009, 0.2808, 0.2478], ["Y", "4c", 0.0005, 0.7827, 0.7504], ["Y", "4c", 0.2174, 0.5319, 0.4671], ["Y", "4c", 0.2187, 0.0319, 0.969], ["Y", "4c", 0.249, 0.7819, 0.2809], ["O", "4c", 0.0959, 0.6501, 0.2038], ["O", "4c", 0.0981, 0.4119, 0.4879], ["O", "4c", 0.0995, 0.1517, 0.995], ["O", "4c", 0.1017, 0.9104, 0.7087], ["O", "4c", 0.128, 0.9249, 0.2778], ["O", "4c", 0.1285, 0.423, 0.9793], ["O", "4c", 0.1301, 0.1409, 0.4787], ["O", "4c", 0.1305, 0.6427, 0.7814], ["O", "4c", 0.1395, 0.8818, 0.0202], ["O", "4c", 0.1409, 0.1842, 0.7626], ["O", "4c", 0.1417, 0.3798, 0.2587], ["O", "4c", 0.1432, 0.6863, 0.5239]], "relaxed_in": "r²SCAN", "starting_structure": "a guess, made by putting other elements into another crystal's structure, and relaxing or resizing it with learned potentials"}, "ground_state": {"method": "r²SCAN", "program": "dft", "energy_above_hull_meV_per_atom": 2, "magnetic_order": "none"}, "notes_on_the_results": {"notes": ["ε∞ is 3.78 and ε₀ is 12.8, and 1/ε∞ − 1/ε₀, as a mean over directions, is 0.186. The longitudinal polar modes that screen most lie at about 72 meV.", "Electrons, at Γ: the conductivity mass is 0.55, and α uses ⟨√m⟩² = 0.53. Summed over the polar modes, α is 1.87, and with a mean phonon of 72 meV the length √(ħ/2mω) is 10.0 Å. The polaron is bound by 139 meV, and its mass is 0.79.", "Holes, at a point near k = (0, 0.38, 0): the conductivity mass is 5.3, and α uses ⟨√m⟩² = 6.0. Summed over the polar modes, α is 6.27, and with a mean phonon of 72 meV the length √(ħ/2mω) is 3.0 Å. The polaron is bound by 511 meV, and its mass is 67. With the band's anisotropy, the coupling adds to the polaron's mass, to first order, as α = 7.79 would in a round band. By direction and band, the masses run from about 1.6 to 23 or more, so one mass stands for them only roughly. The polaron's binding and mass are unsure, since so strongly coupled a carrier may well trap itself and hop, which a large polaron's model doesn't describe. Many carriers would lie further from the edge than the band was followed, so the conductivity mass and the polaron's mass are rough. None of these numbers for the holes counts as a value, since in some directions their band turns back short of the energy at which its mass is fitted, so that the fitted masses jump from one direction to the next, and since in r²SCAN another valley at a point near k = (0.33, 0, −0.38), or a flat stretch of the band, lies within 0.05 eV of their edge, and the model leaves that out.", "Each band within 0.12 eV of an edge is calculated out to 0.4 Å⁻¹ from it, and interpolated smoothly between the calculated directions. The conductivity mass is from the carriers' mean squared speed in those bands, by Boltzmann's weights. Their kT is set to two fifths of the phonons' energy, so that a parabolic band's current would be carried at that energy.", "For the coupling and the range of masses, a band is taken as a parabola in each direction, which understates α and the polaron's mass where it flattens further out. Where it doesn't reach the phonons' energy, the parabola is fitted where it comes nearest to that, and is rough. In the coupling, a split-off band counts by its Boltzmann factor at 300 K, or is left out if it's over 0.04 eV away and flat in some direction. A polaron's mass is the conductivity mass times the factor that Feynman's whole solution gives for the ellipsoid that best fits its band."]}, "run_times": {"this_property": ["r²SCAN DFPT Γ-point phonons, permittivity and Born charges with their ground state (40 atoms, 24 k-points, further k-points of its own for the field's response): 5.0 min on 16 vCPUs (AMD EPYC).", "r²SCAN single point with band energies, 4 runs (40 atoms, 24 k-points): from 17 s (bands at 1 k-point) to 2.5 min (bands at 197 k-points) on 16 vCPUs, summing to 4.5 min.", "Together these used 2.5 vCPU-hours."]}}